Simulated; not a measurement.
{"formula": "Rb3Pb2Br3Cl4", "space_group": "Imm2", "property": "refractive index and optical absorption", "method": {"name": "r²SCAN with spin–orbit coupling, by independent particles, with the shift that would give HSE06's gap without the coupling, and without excitons, local fields or phonons", "program": "dft", "known_error": "In our tests it missed 15 measured gaps of compounds of Tl, Pb or Bi by 0.4 eV on average, mostly too low, and eight refractive indices were 4% too high."}, "notes": ["Each transition is smeared by 0.1 eV, which limits how well an onset is placed.", "If this is a halide perovskite, its gap with the coupling is far too narrow: in our tests by 0.5 eV with germanium, and in static cubic cells by 1.1 to 2.1 with tin and 1.5 with lead.", "The remaining notes are on the crystal's structure and ground state.", "Without spin–orbit coupling, the gap in r²SCAN+rVV10 of a halide of Tl or Pb is typically about 10% too narrow.", "With spin–orbit coupling a gap in r²SCAN+rVV10 is usually too narrow, so it needn't be nearer the real one than the gap without."], "caution": "The crystal's structure or ground state is in some doubt; see the notes after the results.", "values": {"refractive_index_at_long_wavelengths": 1.93, "electronic_permittivity": 3.73, "refractive_index_at_589_nm": 2.17, "refractive_index_at_589_nm_by_polarisation": {"along a": 2.4, "along b": 2.04, "along c": 2.04}, "birefringence_at_long_wavelengths": 0.145, "birefringence_at_589_nm": 0.364, "abbe_number": null, "onset_of_direct_absorption_at_1_per_μm_eV": 2.18, "onset_above_band_gap_eV": 0.01, "onset_of_direct_absorption_at_10_per_μm_eV": 3.1, "direct_absorption_at_589_nm_per_μm": 0, "efficiency_of_an_ideal_solar_cell_0.5_μm_thick_by_direct_absorption_percent": 18.4}, "structure": {"cell": {"a": 5.846, "b": 26.974, "c": 5.644}, "sites": [["Rb", "2a", 0, 0, 0], ["Rb", "4d", 0, 0.1825, 0.0728], ["Pb", "4d", 0, 0.3898, 0.007], ["Br", "2b", 0, 0.5, 0.0164], ["Br", "4d", 0, 0.1028, 0.5594], ["Cl", "4d", 0, 0.2898, -0.15], ["Cl", "4d", 0, 0.4057, 0.5236]], "relaxed_in": "r²SCAN+rVV10", "starting_structure": "a calculated one from the Alexandria database"}, "ground_state": {"method": "r²SCAN+rVV10", "program": "dft", "energy_above_hull_meV_per_atom": 77, "magnetic_order": "none"}, "notes_on_the_results": {"notes": ["Every transition is moved up by 0.31 eV, which without the coupling would make the least direct gap 3.08 eV, as in HSE06. The coupling narrows r²SCAN's least direct gap by 0.90 eV, to 1.87 eV, which the shift makes 2.18 eV. It narrows r²SCAN's band gap by 0.91 eV, and the same change turns the 3.08 eV in HSE06 into 2.16 eV.", "Some polarisation reaches 1 per μm at 2.18 eV, and at 2.29 eV all of them do, a spread of 0.12 eV. By axis, it is first reached at 2.18 eV along a, 2.29 eV along b and 2.18 eV along c.", "Up to 9 eV, the mean ε₂, smoothed by 0.1 eV, has a peak of 3.6 at 4.6 eV.", "The mean index rises by 0.0915 from 656 to 486 nm, for an Abbe number of 12.8, which doesn't count, since the crystal absorbs at or near those wavelengths.", "Sunlight (AM1.5G) offers 11.3 mA/cm² above the band gap of 2.16 eV, of which a film 500 nm thick on a mirror, with no reflection at its front, absorbs 10.8. With only the radiative loss of a perfect absorber with that gap, a film's efficiency would be 18.4%.", "Without the coupling, by the same functional and shift, absorption would reach 1 per μm at 3.08 eV, which is at its band gap of 3.08 eV; the spread between polarisations would be 0.40 eV; the index at 589 nm would be 1.97; the Abbe number would be 11.1; a film's efficiency would be 3.7%.", "The remaining notes are on the crystal's structure and ground state.", "The crystal's relaxation moved far from the starting structure."]}, "run_times": {"this_property": ["r²SCAN single point, 2 runs (12 atoms): 15 s (25 k-points) and 28 s (100 k-points) on 4 vCPUs (Intel Xeon).", "r²SCAN single point with band energies (12 atoms, 25 k-points, bands at 47 k-points): 6 s on 16 vCPUs (AMD EPYC).", "r²SCAN single point with band energies (12 atoms, 25 k-points, bands at 9 k-points): 14 s on 4 vCPUs (Intel Xeon).", "HSE06 single point with band energies (12 atoms, 25 k-points, bands at 3 k-points): 20 s on 16 vCPUs (Intel Xeon).", "r²SCAN+SOC single point with band energies (12 atoms, 25 k-points, with a search for the band edges over many further k-points): 39 s on 16 vCPUs (Intel Xeon).", "r²SCAN+SOC single point with independent-particle optics (12 atoms, 64 k-points, 1,728-point k-mesh for the optics, 256 bands): 6.5 min on 16 vCPUs (AMD EPYC).", "r²SCAN single point with independent-particle optics (12 atoms, 64 k-points, 1,728-point k-mesh for the optics, 128 bands): 57 s on 16 vCPUs (AMD EPYC).", "r²SCAN single point with independent-particle optics (12 atoms, 48 k-points, 24-point k-mesh for the optics, 128 bands, k·p interpolation between the k-points): 88 s on 4 vCPUs (Intel Xeon).", "Together these used 2.4 vCPU-hours."]}}